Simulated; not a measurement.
{"material": "amorphous Si₇₈Mg₂₂ oxynitride with 44% N", "family": "silicate glasses and oxynitrides", "design": {"base": "Si", "second": "Mg", "second_percent": 22, "third": null, "third_percent": 0, "fourth": null, "fourth_percent": 0, "nitrogen": 44}, "nominal_atomic_percent": {"Mg": 8.95, "N": 26.11, "O": 33.23, "Si": 31.72}, "method": "One cell of this glass, which learned potentials quenched from the melt and DFT then relaxed. One cell's values scatter about the glass's. Springs kept the hot anions from pairing. So fast a quench leaves more disorder than a real glass has, and the composition may really crystallise or unmix. VASP then calculated the cells in r²SCAN+rVV10 at one k-point, without spin. A cell counts as relaxed if no force is over 0.15 eV/Å. A learned potential proposes how the ions follow a strain or a field, and directions in which it slides are pinned. That can leave one cell's modulus a fifth too high. The moduli are Voigt's averages, an upper bound. Neighbours are counted within 1.32 times the cation's usual distance to its three nearest anions, and their means are over the cations. The mean bond length averages each kind of bond's median. The formation energy is from the elements' crystals and molecules, whose runs had their own cutoff and k-meshes, with no correction. The electrons' responses are plain r²SCAN's. The spectrum is of independent electrons on a finer mesh, with the empty bands raised by HSE06's shift. Tauc's line is fitted where α is 30,000 to 200,000 per cm, and no gap is given where it ends well below the cells' lowest transitions. The index is at 633 nm, from ε∞ in a finite field, with that spectrum's dispersion.", "check_against_measurements": {"summary": "Against measurements on dense films and bulk glasses of oxides and oxynitrides, this method's mean error, and its root-mean-square error in a change, were: density 1% low and 5% (45 cases); Young's modulus 18% low and 21% (29 cases); index 1% high and 3% (34 cases); dielectric constant κ 3% low and 37% (76 cases); Tauc gap 13% low and 23% (31 cases, and 1 with no value). Over amorphous materials of all sorts, they were 1% high and 2% for 50 bond lengths, and 1% high and 13% for 53 coordination numbers. No formation energy or thermal conductivity was compared.", "properties": {"density": {"bar": "met", "least_change_taken_as_resolved": "12%"}, "Young's modulus": {"bar": "missed, with an error in a change of 21% (23% among films), against a bar of 11% and 64% for predicting no change", "least_change_taken_as_resolved": "26%"}, "refractive index": {"bar": "missed, with an error in a change of 4.1% among films, against a bar of 3.5% and 19% for predicting no change", "least_change_taken_as_resolved": "7%"}, "dielectric constant κ": {"bar": "missed, with an error in a change of 37% (45% among films), against a bar of 15% and 90% for predicting no change", "least_change_taken_as_resolved": "45%"}, "Tauc gap": {"bar": "missed, with an error in a change of 23%, against a bar of 9% and 39% for predicting no change", "least_change_taken_as_resolved": "26%"}, "mean bond length": {"bar": "missed, with an error in a change of 2.7% among films, against a bar of 2% and 22% for predicting no change", "least_change_taken_as_resolved": "4%"}, "mean coordination number": {"bar": "missed, with an error in a change of 13% (15% among films), against a bar of 10% and 69% for predicting no change", "least_change_taken_as_resolved": "17%"}}}, "atoms_in_the_cell": {"Mg": 8, "N": 26, "O": 33, "Si": 32}, "density_g_per_cm3": 2.87, "youngs_modulus_gpa": 170.669, "mean_coordination": 4.25, "mean_bond_length_angstrom": 1.787, "formation_energy_ev_per_atom": -2.094, "bulk_modulus_gpa": 117.968, "shear_modulus_gpa": 67.786, "failures": [], "structure_from_the_learned_potential": {"cubic_cell_side_angstrom": 10.499, "positions_angstrom": {"Mg": [[8.373, 4.327, 9.357], [2.047, 9.637, 6.447], [5.794, 3.095, 0.877], [3.636, 7.909, 4.579], [1.154, 9.088, 3.199], [3.187, 6.986, 0.854], [8.142, 3.501, 2.426], [8.697, 8.627, 3.316]], "N": [[7.839, 6.068, 8.409], [8.794, 0.21, 0.673], [10.319, 6.968, 9.609], [10.097, 8.454, 1.768], [3.206, 3.075, 8.228], [0.738, 9.595, 10.016], [5.595, 8.52, 4.155], [5.443, 7.8, 1.283], [9.525, 6.39, 6.072], [0.379, 8.612, 7.242], [0.315, 5.8, 1.791], [2.634, 6.685, 9.312], [1.134, 3.121, 1.836], [2.687, 3.409, 5.581], [1.382, 1.196, 6.728], [10.446, 3.614, 5.681], [2.957, 5.218, 2.092], [4.803, 6.013, 4.22], [1.394, 5.262, 7.317], [2.532, 1.07, 9.474], [5.976, 5.063, 1.724], [8.178, 6.749, 0.59], [6.685, 6.23, 5.843], [4.492, 1.321, 4.803], [8.688, 8.848, 9.13], [4.251, 3.44, 3.127]], "O": [[2.693, 9.804, 4.328], [9.34, 1.883, 2.515], [8.599, 1.573, 5.967], [2.698, 9.198, 8.367], [1.236, 5.746, 4.484], [8.092, 3.728, 4.285], [6.944, 1.932, 1.948], [6.472, 10.493, 5.978], [3.326, 7.824, 6.521], [10.399, 8.433, 4.493], [2.316, 7.541, 2.839], [4.159, 5.337, 6.959], [7.118, 9.696, 2.152], [6.313, 9.714, 10.103], [7.4, 6.923, 3.111], [7.615, 0.95, 8.846], [3.557, 9.214, 0.222], [9.188, 3.97, 0.673], [0.837, 1.616, 4.197], [3.92, 0.506, 7.191], [6.786, 3.372, 9.576], [8.343, 0.096, 3.86], [0.709, 0.236, 1.987], [5.116, 1.658, 9.765], [5.893, 2.085, 7.27], [4.553, 10.243, 2.461], [3.677, 3.132, 0.609], [0.899, 4.541, 9.915], [8.527, 9.144, 5.968], [5.405, 3.712, 5.458], [8.176, 4.088, 6.885], [4.905, 7.896, 8.887], [2.82, 1.528, 2.636]], "Si": [[1.654, 6.03, 2.921], [7.854, 10.178, 9.831], [6.264, 7.018, 4.363], [8.768, 3.184, 5.6], [0.387, 5.28, 5.859], [5.682, 9.102, 2.595], [8.01, 0.737, 2.214], [0.256, 4.284, 0.916], [10.411, 8.647, 8.829], [1.209, 5.871, 8.972], [3.408, 7.694, 8.141], [9.901, 6.998, 0.982], [2.634, 1.47, 7.754], [10.266, 9.898, 0.899], [5.224, 0.941, 6.309], [2.391, 9.932, 9.765], [3.616, 2.33, 9.716], [2.866, 4.312, 7.085], [5.256, 5.279, 5.758], [8.062, 5.756, 6.782], [8.457, 7.162, 9.422], [6.404, 2.032, 8.792], [0.452, 1.755, 2.637], [9.868, 8.149, 5.994], [4.589, 5.066, 2.778], [8.011, 0.131, 5.477], [6.745, 6.566, 1.546], [1.182, 2.414, 5.58], [4.153, 2.974, 4.734], [2.879, 3.192, 2.081], [3.629, 0.462, 3.591], [5.113, 8.683, 10.291]]}}, "structure_relaxed_by_dft": {"cubic_cell_side_angstrom": 10.473, "positions_angstrom": {"Mg": [[8.342, 4.315, 9.341], [2.043, 9.602, 6.417], [5.77, 3.085, 0.872], [3.614, 7.889, 4.553], [1.156, 9.075, 3.181], [3.179, 6.969, 0.846], [8.111, 3.498, 2.413], [8.682, 8.607, 3.315]], "N": [[7.807, 6.051, 8.393], [8.768, 0.224, 0.663], [10.292, 6.949, 9.582], [10.072, 8.444, 1.762], [3.194, 3.062, 8.214], [0.73, 9.571, 9.985], [5.571, 8.525, 4.147], [5.437, 7.781, 1.277], [9.501, 6.359, 6.044], [0.381, 8.574, 7.214], [0.313, 5.786, 1.788], [2.63, 6.659, 9.291], [1.132, 3.119, 1.837], [2.682, 3.388, 5.574], [1.377, 1.17, 6.72], [10.42, 3.598, 5.674], [2.951, 5.201, 2.088], [4.784, 6.01, 4.214], [1.394, 5.254, 7.293], [2.529, 1.057, 9.462], [5.969, 5.053, 1.728], [8.16, 6.739, 0.593], [6.666, 6.232, 5.838], [4.497, 1.312, 4.786], [8.665, 8.834, 9.097], [4.251, 3.427, 3.12]], "O": [[2.687, 9.779, 4.317], [9.319, 1.885, 2.506], [8.586, 1.56, 5.958], [2.682, 9.166, 8.344], [1.253, 5.731, 4.473], [8.072, 3.72, 4.275], [6.914, 1.937, 1.947], [6.463, 10.45, 5.98], [3.313, 7.803, 6.492], [10.398, 8.406, 4.475], [2.321, 7.532, 2.816], [4.158, 5.322, 6.964], [7.103, 9.678, 2.146], [6.292, 9.701, 10.073], [7.384, 6.921, 3.118], [7.598, 0.966, 8.814], [3.545, 9.171, 0.224], [9.154, 3.959, 0.673], [0.815, 1.595, 4.2], [3.914, 0.482, 7.177], [6.749, 3.382, 9.552], [8.326, 0.1, 3.847], [0.716, 0.238, 1.974], [5.104, 1.643, 9.751], [5.864, 2.091, 7.247], [4.529, 10.224, 2.43], [3.67, 3.135, 0.609], [0.902, 4.521, 9.893], [8.499, 9.09, 5.921], [5.403, 3.715, 5.441], [8.15, 4.072, 6.877], [4.899, 7.873, 8.855], [2.796, 1.539, 2.652]], "Si": [[1.652, 6.02, 2.907], [7.835, 10.163, 9.794], [6.239, 7.024, 4.366], [8.746, 3.17, 5.592], [0.39, 5.261, 5.839], [5.666, 9.09, 2.583], [7.989, 0.745, 2.204], [0.252, 4.27, 0.914], [10.385, 8.627, 8.795], [1.205, 5.85, 8.946], [3.4, 7.667, 8.117], [9.878, 6.987, 0.984], [2.63, 1.452, 7.74], [10.235, 9.882, 0.887], [5.212, 0.928, 6.294], [2.38, 9.896, 9.746], [3.602, 2.321, 9.698], [2.861, 4.297, 7.073], [5.244, 5.277, 5.753], [8.037, 5.742, 6.768], [8.435, 7.147, 9.396], [6.378, 2.038, 8.767], [0.461, 1.75, 2.636], [9.849, 8.109, 5.968], [4.583, 5.054, 2.777], [7.995, 0.12, 5.462], [6.736, 6.551, 1.548], [1.176, 2.392, 5.58], [4.151, 2.964, 4.725], [2.872, 3.202, 2.082], [3.622, 0.463, 3.581], [5.105, 8.658, 10.262]]}}, "run_times": ["melt and quench on the learned potential PET-MAD-S 1.6 (with VASP's single points, to correct its pressure), 6 runs (98 to 101 atoms): 5,569 to 7,616 s each on 4 vCPUs (AMD EPYC).", "r²SCAN+rVV10 relaxation in VASP, 6 runs (98 to 101 atoms): 191 to 432 s each on 16 vCPUs (AMD EPYC, Intel Xeon).", "r²SCAN response to a field in VASP, 4 runs (98 to 101 atoms): 407 to 1,192 s each on 16 vCPUs (AMD EPYC, Intel Xeon).", "r²SCAN+rVV10 force constants in VASP, 4 runs (98 to 101 atoms): 430 to 804 s each on 16 vCPUs (AMD EPYC, Intel Xeon).", "r²SCAN+rVV10 elastic constants in VASP, 6 runs (98 to 101 atoms): 643 to 4,862 s each on 16 vCPUs (AMD EPYC, Intel Xeon).", "HSE06 levels in VASP, 4 runs (98 to 101 atoms): 82 to 197 s each on 16 vCPUs (AMD EPYC).", "r²SCAN optical spectrum in VASP, 4 runs (98 to 101 atoms): 318 to 727 s each on 16 vCPUs (AMD EPYC)."]}